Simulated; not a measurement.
{"formula": "Cs2NaErF6", "space_group": "Fm-3m", "property": "dielectric response", "method": {"name": "r²SCAN perturbation theory, at 0 K", "program": "our DFT code", "known_error": "In our tests against measurements, in r²SCAN, electronic permittivities of main-group and closed-shell compounds were typically 4% too high (65 crystals), and static ones under 20 were 4% off (85, mostly measured at room temperature), but no tested crystal had 4f in the core without being an oxide."}, "notes": ["The indices and the reflectance, at normal incidence, hold well below the gap and above the vibrations, and the polarisability is by Clausius and Mossotti's relation.", "Tensors have x along a and y in the plane of a and b, and a Born tensor is that of the atom at its site's listed position, with a row for each direction of the field.", "The listed frequencies are harmonic, at Γ and transverse, with each degenerate set given once. Stability away from Γ wasn't calculated.", "The remaining notes are on the crystal's structure and ground state.", "Er is calculated as trivalent, with its 4f electrons held in the core, so their moment and levels are left out. Its PAW file is pslibrary's, regenerated with an added f projector that was set by agreement with VASP.", "The gap in r²SCAN is usually too narrow, but the 4f levels that are left out, above all Pr's and Tb's, can really lie inside a wide gap, and make the real one narrower still."], "structure": {"cell": {"a": 8.986}, "sites": [["Cs", "8c", 0.25, 0.25, 0.25], ["Na", "4a", 0, 0, 0], ["Er", "4b", 0.5, 0.5, 0.5], ["F", "24e", 0.2608, 0, 0]], "relaxed_in": "r²SCAN", "starting_structure": "a calculated one from the Materials Project"}, "values": {"static_permittivity": 7.4, "electronic_permittivity": 2.23, "ionic_permittivity": 5.17, "refractive_index": 1.49, "principal_refractive_indices": [1.494, 1.494, 1.494], "birefringence": 0.0, "reflectance_below_the_gap": 0.039, "electronic_polarisability_Å3_per_formula_unit": 12.6, "static_permittivity_tensor": [[7.4, 0, 0], [0, 7.4, 0], [0, 0, 7.4]], "electronic_permittivity_tensor": [[2.23, 0, 0], [0, 2.23, 0], [0, 0, 2.23]], "born_charges_e": [{"site": "Cs", "mean": 1.32}, {"site": "Na", "mean": 1.18}, {"site": "Er", "mean": 3.43}, {"site": "F", "mean": -1.21, "tensor": [[-1.52, 0, 0], [0, -1.05, 0], [0, 0, -1.05]]}], "infrared_active_frequencies_cm-1": [86, 166, 193, 378], "permittivity_that_each_adds": [1.62, 2.57, 0.48, 0.49], "other_optical_frequencies_cm-1": [72, 91, 134, 204, 382, 481], "highest_polar_longitudinal_frequency_cm-1": 432}, "ground_state": {"method": "r²SCAN", "program": "our DFT code", "energy_above_hull_meV_per_atom": 0, "magnetic_order_without_4f_moments": "none"}, "notes_on_the_results": {"notes": ["Of the 5.17 that the ions add to the mean permittivity, 2.57 comes from the vibration at 166 cm⁻¹ (kinetic energy 76% F and 24% Er), 1.62 from that at 86 cm⁻¹ (53% Cs, 29% Er and 16% F) and 0.49 from that at 378 cm⁻¹ (87% F and 13% Er). The polar vibrations' mean frequency, weighted by what each adds and taken over inverse squares, is 126 cm⁻¹.", "The lowest optical vibration's kinetic energy is 100% Cs, and the highest one's 100% F.", "The structure's symmetry forbids piezoelectricity."]}, "run_times": {"this_property": ["Our DFT code, r²SCAN DFPT Γ-point phonons, permittivity and Born charges with their ground state (10 atoms, 4×4×4 k-mesh): 2.2 min on 4 vCPUs (AMD EPYC)."]}}